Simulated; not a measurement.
{"formula": "YMnCl6", "space_group": "C2", "property": "band gap", "method": {"name": "HSE06, without phonons or spin–orbit coupling", "program": "dft", "known_error": "In our tests on 44 magnetic insulators of 3d metals, HSE06 missed the measured gap, mostly an edge of absorption, by 0.7 eV on average, and was usually too wide."}, "notes": ["The least direct gap is taken within one spin.", "HSE06's band edges were sought on its k-mesh, at points where the ground state's bands lie at or near their edges, and where its own levels pointed to a narrower gap. So a place that symmetry doesn't fix is usually taken from those bands, and is only rough.", "HSE06 can hold up moments and open a false gap in a compound that is really a metal, as many with one d electron or a mixed valence are.", "Coordinates of k are in the reciprocal axes of the conventional cell.", "The remaining notes are on the crystal's structure and ground state.", "r²SCAN+U+rVV10 can choose the wrong magnetic order, or give one to a crystal that really has none."], "caution": "The crystal's structure or ground state is in some doubt; see the notes after the results.", "values": {"band_gap_eV": 1.43, "gap_type": "indirect", "valence_top_at": "zone-boundary point k = (0, 1, 0)", "conduction_bottom_at": "near k = (0.34, 0, −0.28)", "least_direct_gap_eV": 1.6, "least_direct_gap_at": "near k = (0.34, 0, −0.39)", "sizes_of_the_largest_moments_within_atomic_spheres_μB": {"Mn": 3.74}}, "structure": {"cell": {"a": 6.322, "b": 11.404, "c": 6.097, "beta": 108.21}, "sites": [["Y", "2a", 0, 0, 0], ["Mn", "2a", 0, 0.3239, 0], ["Cl", "4c", 0.2275, 0.326, 0.7728], ["Cl", "4c", 0.2283, 0.169, 0.2505], ["Cl", "4c", 0.2362, 0.4729, 0.2521]], "relaxed_in": "r²SCAN+U+rVV10 (U = 1.7 eV on Mn)", "starting_structure": "a calculated one from the Open Quantum Materials Database"}, "ground_state": {"method": "r²SCAN+U+rVV10", "program": "dft", "energy_above_hull_meV_per_atom": 41, "band_gap_eV": 0.39, "magnetic_order": "ferromagnetic", "kind_of_order_is_decided_in_this_method": false}, "notes_on_the_results": {"notes": ["Both edges belong to the majority spin.", "The remaining notes are on the crystal's structure and ground state.", "The magnetic order is undecided, since the lowest states are too close to rank with confidence.", "The gap depends on the order: in r²SCAN+U+rVV10 and on the same k-points, another state, with opposed spins and no net moment, has a gap that is 0.13 eV wider."]}, "run_times": {"this_property": ["HSE06 single point with band energies (8 atoms, 36 k-points, bands at 9 k-points, spin-polarised): 35 s on 16 vCPUs (Intel Xeon)."]}}